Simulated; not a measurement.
{"property": "core-level binding energies and their shifts (XPS)", "surface": "bare monoclinic ZrO₂(-111)", "species": "What this step leaves on the surface.", "step": "Dissociative adsorption, on bare monoclinic ZrO₂(-111): SiMe₃(NMe₂) dissociates at its bond to NMe₂", "equation": "SiMe₃(NMe₂) → SiMe₃* + NMe₂*", "notation": "A star marks what is bound to the surface. Me is methyl and NMe₂ is dimethylamido.", "molecules": ["SiMe₃(NMe₂), (dimethylamino)trimethylsilane (DMATMS)"], "structure_from": "r²SCAN+rVV10 in our DFT code relaxed it, after a search with a learned potential. In that functional the step's energy is -1.82 eV, where a negative one is downhill. That doesn't show that the step occurs, and the product may have lower forms.", "series": ["Core levels after a step on several surfaces: SiMe₃(NMe₂) dissociates at its bond to NMe₂, changing the surface", "Core levels after a step on bare monoclinic ZrO₂(-111): a precursor of Si dissociates at its bond to NMe₂, changing the rest of the precursor"], "slab": "The slab was cut from the bulk crystal, with 3 trilayers, of which the lowest is held. Its back is bare and relaxed. Here its cell has 72 O, 36 Zr, Si, 5 C, 15 H and N in all, on 1.33 nm², which makes 0.75 of the added species per nm².", "definition": "A binding energy is the energy that takes one electron out of that atom's core shell, with the other electrons relaxed and the nuclei held, as in the main line of an X-ray photoelectron spectrum (XPS). It counts from the clean face's vacuum level, with the substrate's own lines held where they are on the clean face, as spectra are aligned in practice. A measured spectrum counts from the sample's Fermi level, and so lies several eV lower, so it's the distances between the lines here, the substrate's included, that compare with one. A shift is this line less the other, so that a positive one is a higher binding energy. Its initial-state part is the change in the depth of the shell's Kohn–Sham level without a hole, and its final-state part is the rest, which is negative where the hole is better screened. Satellites, multiplets and vibrations are left out.", "method": "Plane-wave PAW DFT in VASP 6.6.1, in r²SCAN, HSE06 and PBEsol, all on that one structure, with a cutoff of 450 eV, real-space projectors, Gaussian smearing of 0.05 eV, the Γ point, and the Coulomb kernel cut off across the vacuum. The PAW files are O, Zr_sv, Si_GW, C, H and N_GW. Each energy is the difference of two self-consistent total energies, with and without the hole (ΔSCF). The hole is spherical and has no spin, and the rest of the core is frozen. The runs have no spin. The electron leaves the slab. Our own classical correction turns the thin slab, with a hole in every cell, into a thick solid with one hole. It treats the hole as a charge in a layered dielectric (after Komsa and Pasquarello, Phys. Rev. Lett. 110, 095505, 2013), whose permittivity is the slab's own answer to a field in r²SCAN. With a hole the bands' fillings are held, with few or no empty bands, so VASP's warnings of too few bands and of their order are expected. The energy is minimised until a step gains under 3 meV, or for at most 16 steps (twice, if those still gain over 30), in PBEsol from the ground state's orbitals, and then in each other functional from the last one's. That aims at the state which grows out of the ground state, though where the hole pulls an empty level down, electrons can drift into it. Charges are Bader's, from critic2, and count the hole's own. They're only a rough guide to a shift, since a hole makes its atom's basin swell, and the border between two atoms of one element moves easily. So a species' gain of Bader electrons overstates what the hole draws from the slab, most of all where its atom is bonded to the surface. A bond here is a distance within about 0.4 Å of the sum of two covalent radii. For H that is 0.3 Å, so a line's fragment may be named without an H that bridges to the surface.", "scale": "The calculation gives only differences, so each functional is made to match one measured line of each element, which no shift depends on: Si 2p3/2 at 107.1 eV in SiH4 gas (our estimate from the 107.3 eV that Ozaki et al., 2016 give for Si 2p, which we take for the doublet's centre); N 1s at 405.52 eV in NH3 gas (as given by Jana and Herbert, 2023); C 1s at 290.84 eV in CH4 gas (as given by Wang and Chong, 2025); Zr 3d5/2 at 178.8 eV from the Fermi level in zirconium (as given by the X-Ray Data Booklet), with HSE06 made to match r²SCAN on ZrCl4 gas instead; O 1s at 539.9 eV in H2O gas (as given by Ozaki et al., 2016). ", "known_errors": "Our lab check was on OH, water and small molecules on oxides, half of them on TiO₂. r²SCAN missed 14 measured shifts between two lines of one element in one sample by 0.30 eV on average, or 11% of their mean size (HSE06 by 0.31 eV and PBEsol by 0.29 eV), and by 1.1 at most, and had the right sign in 14 of the 14 of 0.2 eV or more. It missed 4 distances between lines of unlike elements by 0.34 eV on average, or 0.16% (HSE06 by 0.26 eV and PBEsol by 0.53 eV), and by 0.5 at most. That met our own marks. It had no case like this one, with such a species on this sort of substrate, so these values' errors may be larger. A transition metal's own line in a compound is less sure: r²SCAN missed 6 measured shifts of Ti, Cr, Fe and Co between gases by 0.45 eV on average, or 18% (HSE06 by 0.30 eV). The scale of Zr is set in a metallic crystal, and carries over to other materials less well. On such scales r²SCAN's binding energies of gases were off from measurements by -0.1 to +0.1 eV for Sn, -1.2 to -0.3 eV for Ti, -1.1 to -0.3 eV for Cr, +0.3 to +0.4 eV for Fe and +0.2 to +0.9 eV for Co (at most 0.3%), and no other element was tested. A distance between such a line and another element's has that error too, and shifts between like compounds should be surer. On the molecules by which we chose the PAW files, r²SCAN's shifts differed on average from those of all-electron PySCF, whose whole core relaxes, by 0.18 eV for Si (7%; 6 molecules; 0.11 eV in the final-state part alone), 0.04 eV for N (1%; 8 molecules; 0.02 eV in the final-state part alone), 0.05 eV for C (1%; 10 molecules; 0.03 eV in the final-state part alone), 0.05 eV for Zr (2%; 4 molecules; 0.05 eV in the final-state part alone) and 0.03 eV for O (2%; 8 molecules; 0.05 eV in the final-state part alone). In tests on a few insulators and semiconductors, a line moved by 0.03 eV on average and 0.16 at most with the holes twice as far apart, at the same coverage (21 holes, in PBEsol); by 0.03 eV on average and 0.10 at most with a thicker slab (9 holes, in PBEsol); by 0.01 eV on average and 0.08 at most with a finer k-mesh (15 holes, in PBEsol); by 0.03 eV on average and 0.13 at most with a cutoff of 600 eV and exact projectors (9 holes, in r²SCAN). Between our thin slabs of one compound, the distance of the substrate's own lines from each other varies by up to about 0.4 eV (0.7 in SrTiO₃). No shift of a surface species from a free molecule was checked against measurements, and such a one also has the error of the face's vacuum level. The lines are for this coverage, and include the field of the species in the other cells. In three PBEsol tests outside metals, a quarter of the coverage moved a line by 0.14 to 0.37 eV, or 14 to 27% of the species' change to the vacuum level. A line also depends on its structure: bonds 0.02 Å shorter moved one molecule's Hf 4f by 0.22 eV.", "substrate": {"about": "Its own lines are of a hole on one atom near the clean slab's middle, which is only 4 Å under its outermost atoms, moved by their initial-state shifts to the mean of that element's atoms there.", "binding_energy_eV": {"Zr 3d5/2": {"r²SCAN": 186.73, "HSE06": 186.76, "PBEsol": 186.43}, "O 1s": {"r²SCAN": 535.15, "HSE06": 535.18, "PBEsol": 535.34}}, "standard_deviation_of_those_atoms'_levels_in_r²SCAN_eV": {"Zr": 0.09, "O": 0.29}, "electronic_permittivity_in_the_slab's_middle_in_r²SCAN": 4.9, "change_of_the_vacuum_level_from_the_clean_face's_in_r²SCAN_eV": -0.58}, "lines": [{"line": "Si 2p3/2", "atom": "Si1", "which_is": "Si in C3H9Si, bonded to 3 C, and to O of the surface", "atoms_like_it_with_itself": 1, "bond_lengths_ang": {"C": [1.87, 1.87, 1.87], "surface O": [1.66]}, "height_over_the_clean_face's_outermost_heavy_atom_ang": 1.8, "binding_energy_eV": {"r²SCAN": 105.9, "HSE06": 105.95, "PBEsol": 105.85}, "shifts": [{"from": "free SiMe3(NMe2)'s Si bonded to N and 3 C", "eV": {"r²SCAN": 0.05, "HSE06": 0.07, "PBEsol": -0.01}, "initial-state_part_in_r²SCAN_eV": 1.03, "final-state_part_in_r²SCAN_eV": -0.98}], "in_r²SCAN": {"bader_charge_without_and_with_the_hole_e": [2.9, 2.23], "species'_gain_of_bader_electrons_with_the_hole": 0.25, "correction_for_the_hole's_images_already_included_eV": 2.65}}, {"line": "N 1s", "atom": "N2", "which_is": "N in C2H6N, bonded to 2 C, and to 2 Zr of the surface", "atoms_like_it_with_itself": 1, "bond_lengths_ang": {"C": [1.47, 1.47], "surface Zr": [2.28, 2.57]}, "height_over_the_clean_face's_outermost_heavy_atom_ang": 0.7, "binding_energy_eV": {"r²SCAN": 402.7, "HSE06": 402.76, "PBEsol": 402.9}, "shifts": [{"from": "free SiMe3(NMe2)'s N bonded to 2 C and Si", "eV": {"r²SCAN": -1.04, "HSE06": -1.0, "PBEsol": -0.99}, "initial-state_part_in_r²SCAN_eV": 0.86, "final-state_part_in_r²SCAN_eV": -1.9}], "in_r²SCAN": {"bader_charge_without_and_with_the_hole_e": [-1.25, -1.2], "species'_gain_of_bader_electrons_with_the_hole": 0.31, "correction_for_the_hole's_images_already_included_eV": 2.43}}, {"line": "C 1s", "atom": "C3", "which_is": "C in C2H6N, bonded to 3 H and N", "atoms_like_it_with_itself": 1, "bond_lengths_ang": {"H": [1.08, 1.1, 1.1], "N": [1.47]}, "height_over_the_clean_face's_outermost_heavy_atom_ang": 1.5, "binding_energy_eV": {"r²SCAN": 289.95, "HSE06": 289.97, "PBEsol": 289.95}, "shifts": [{"from": "free SiMe3(NMe2)'s C bonded to 3 H and N", "eV": {"r²SCAN": -1.21, "HSE06": -1.2, "PBEsol": -1.19}, "initial-state_part_in_r²SCAN_eV": 0.22, "final-state_part_in_r²SCAN_eV": -1.43}], "in_r²SCAN": {"bader_charge_without_and_with_the_hole_e": [0.32, -0.79], "species'_gain_of_bader_electrons_with_the_hole": 0.21, "correction_for_the_hole's_images_already_included_eV": 2.53}}, {"line": "C 1s", "atom": "C4", "which_is": "C in C2H6N, bonded to 3 H and N", "atoms_like_it_with_itself": 1, "bond_lengths_ang": {"H": [1.09, 1.09, 1.12], "N": [1.47]}, "height_over_the_clean_face's_outermost_heavy_atom_ang": 1.3, "binding_energy_eV": {"r²SCAN": 290.67, "HSE06": 290.71, "PBEsol": 290.65}, "shifts": [{"from": "free SiMe3(NMe2)'s C bonded to 3 H and N", "eV": {"r²SCAN": -0.49, "HSE06": -0.46, "PBEsol": -0.49}, "initial-state_part_in_r²SCAN_eV": 1.06, "final-state_part_in_r²SCAN_eV": -1.55}], "in_r²SCAN": {"bader_charge_without_and_with_the_hole_e": [0.33, -0.78], "species'_gain_of_bader_electrons_with_the_hole": 0.21, "correction_for_the_hole's_images_already_included_eV": 2.5}}, {"line": "C 1s", "atom": "C5", "which_is": "C in C3H9Si, bonded to 3 H and Si", "atoms_like_it_with_itself": 3, "bond_lengths_ang": {"H": [1.09, 1.09, 1.1], "Si": [1.87]}, "height_over_the_clean_face's_outermost_heavy_atom_ang": 2.7, "binding_energy_eV": {"r²SCAN": 289.39, "HSE06": 289.43, "PBEsol": 289.41}, "shifts": [{"from": "free SiMe3(NMe2)'s C bonded to 3 H and Si", "eV": {"r²SCAN": -0.29, "HSE06": -0.27, "PBEsol": -0.33}, "initial-state_part_in_r²SCAN_eV": 0.75, "final-state_part_in_r²SCAN_eV": -1.04}], "in_r²SCAN": {"bader_charge_without_and_with_the_hole_e": [-0.78, -1.42], "species'_gain_of_bader_electrons_with_the_hole": 0.13, "range_of_the_like_atoms'_initial-state_shifts_from_this_one_eV": [-0.06, 0.05], "correction_for_the_hole's_images_already_included_eV": 2.76}}, {"line": "Zr 3d5/2", "atom": "Zr6", "which_is": "surface Zr bonded to 6 O and H, and to N of the species", "atoms_like_it_with_itself": 1, "bond_lengths_ang": {"O": [2.08, 2.16, 2.18, 2.2, 2.24, 2.27], "H": [2.34], "species N": [2.28]}, "height_over_the_clean_face's_outermost_heavy_atom_ang": -1.3, "binding_energy_eV": {"r²SCAN": 186.57, "HSE06": 186.59, "PBEsol": 186.27}, "shifts": [{"from": "the substrate's own line", "eV": {"r²SCAN": -0.16, "HSE06": -0.18, "PBEsol": -0.16}, "initial-state_part_in_r²SCAN_eV": -0.09, "final-state_part_in_r²SCAN_eV": -0.07}], "in_r²SCAN": {"bader_charge_without_and_with_the_hole_e": [2.6, 2.61], "correction_for_the_hole's_images_already_included_eV": 2.26}}, {"line": "O 1s", "atom": "O7", "which_is": "surface O bonded to 2 Zr, and to Si of the species", "atoms_like_it_with_itself": 1, "bond_lengths_ang": {"Zr": [2.19, 2.23], "species Si": [1.66]}, "height_over_the_clean_face's_outermost_heavy_atom_ang": 0.2, "binding_energy_eV": {"r²SCAN": 535.87, "HSE06": 535.87, "PBEsol": 535.96}, "shifts": [{"from": "the substrate's own line", "eV": {"r²SCAN": 0.72, "HSE06": 0.7, "PBEsol": 0.62}, "initial-state_part_in_r²SCAN_eV": 0.02, "final-state_part_in_r²SCAN_eV": 0.7}], "in_r²SCAN": {"bader_charge_without_and_with_the_hole_e": [-1.51, -0.9], "correction_for_the_hole's_images_already_included_eV": 2.44}}, {"line": "Zr 3d5/2", "atom": "Zr8", "which_is": "surface Zr bonded to 6 O, and to N of the species", "atoms_like_it_with_itself": 1, "bond_lengths_ang": {"O": [2.1, 2.12, 2.15, 2.2, 2.21, 2.23], "species N": [2.57]}, "height_over_the_clean_face's_outermost_heavy_atom_ang": -0.8, "binding_energy_eV": {"r²SCAN": 186.9, "HSE06": 186.97, "PBEsol": 186.56}, "shifts": [{"from": "the substrate's own line", "eV": {"r²SCAN": 0.17, "HSE06": 0.21, "PBEsol": 0.14}, "initial-state_part_in_r²SCAN_eV": 0.23, "final-state_part_in_r²SCAN_eV": -0.06}], "in_r²SCAN": {"bader_charge_without_and_with_the_hole_e": [2.66, 2.67], "correction_for_the_hole's_images_already_included_eV": 2.27}}], "agreement_of_the_functionals": {"shifts_whose_sign_they_agree_on": 7, "shifts_whose_sign_they_disagree_on": 0, "other_shifts_within_0.1_eV_of_zero_in_one_or_more": 1, "their_mean_span": "0.05 eV, or 11% of the shifts' mean size"}, "clean_face's_top_atoms'_binding_energies_in_r²SCAN_eV": ["O bonded to 2 Zr, 0.0 Å deep: 534.21", "Zr bonded to 6 O, 1.4 Å deep: 186.75", "O bonded to 3 Zr, 0.4 Å deep: 534.88", "Zr bonded to 7 O, 1.4 Å deep: 186.50", "O bonded to 4 Zr, 2.1 Å deep: 535.05", "O bonded to 3 Zr, 0.9 Å deep: 534.73", "O bonded to 3 Zr, 2.5 Å deep: 534.99"], "structure": {"about": "In Å, with z along the outward normal. The atoms with lines are numbered, and the rest of the species and the slab's nearest atoms follow.", "cell_ang": [[11.97, 0.0, 0.0], [-4.981, 11.115, 0.0], [0.0, 0.0, 23.0]], "atoms": ["Si1 0.00 0.00 0.00", "N2 -4.17 0.35 -1.10", "C3 -4.84 1.34 -0.24", "C4 -4.30 -0.96 -0.45", "C5 -1.38 0.87 0.91", "Zr6 -5.02 -0.52 -3.03", "O7 -0.37 0.05 -1.61", "Zr8 -2.16 0.93 -2.60", "C 0.12 -1.79 0.54", "H 0.94 -2.29 0.02", "H 0.31 -1.87 1.61", "H -0.80 -2.33 0.31", "C 1.61 0.87 0.38", "H 2.46 0.27 0.07", "H 1.69 1.04 1.46", "H 1.68 1.85 -0.10", "H -1.52 1.89 0.55", "H -1.15 0.94 1.98", "H -2.33 0.36 0.81", "H -4.89 -1.72 -1.03", "H -4.86 -0.88 0.48", "H -3.34 -1.44 -0.25", "H -4.67 2.36 -0.60", "H -4.44 1.30 0.78", "H -5.92 1.19 -0.18", "O -6.99 -1.04 -2.60", "O -1.01 0.18 -4.18", "O -3.82 1.04 -3.91", "O -2.89 -1.09 -2.67", "O -4.67 -2.57 -3.68", "Zr 0.70 -0.84 -3.31", "O -6.26 1.29 -3.11", "O -3.13 2.87 -2.25", "O -0.69 2.59 -2.63", "O -5.46 -0.63 -5.26", "O -6.12 3.74 -1.79", "O 2.49 -0.88 -2.22", "Zr -5.02 2.94 -3.24", "O 3.11 2.75 -2.31", "O -6.75 -3.65 -1.76", "O -0.48 -2.46 -2.86", "O 1.67 1.13 -3.72", "Zr -2.54 -3.07 -2.97", "Zr -8.24 0.70 -2.95", "O -3.78 -4.60 -2.21", "Zr 1.22 3.13 -3.20", "Zr -4.33 -2.47 -5.78", "Zr -4.17 0.97 -6.05", "Zr -1.91 4.39 -2.93"]}, "run_times": ["the ground state of a slab in VASP, in PBEsol and then r²SCAN and then HSE06, with its answer to a field (130 atoms): 9,233 s on 16 vCPUs (Intel Xeon).", "a core hole of a slab in VASP, in PBEsol and then r²SCAN and then HSE06, 8 runs (130 atoms): 1,229 to 2,791 s each on 16 vCPUs (AMD EPYC, Intel Xeon)."]}